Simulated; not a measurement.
{"formula": "Na(N2H4)2(BH4)", "space_group": "Cc", "property": "band gap", "method": {"name": "HSE06, without phonons or spin–orbit coupling, but for the values that name the coupling", "program": "dft"}, "notes": ["Coordinates of k are in the reciprocal axes of the conventional cell."], "values": {"band_gap_eV": 6.78, "gap_type": "indirect, but nearly direct", "valence_top_at": "zone-boundary point k = (0.5, 0.5, −0.5)", "conduction_bottom_at": "Γ", "least_direct_gap_eV": 6.8, "least_direct_gap_at": "zone-boundary point k = (0.5, 0.5, −0.5)", "band_gap_with_spin_orbit_eV": 6.78}, "structure": {"cell": {"a": 6.333, "b": 11.392, "c": 8.457, "beta": 101.6}, "sites": [["Na", "4a", 0, 0.077, 0.0011], ["B", "4a", 0.2232, 0.2515, 0.2496], ["N", "4a", 0.1973, 0.0924, 0.6558], ["N", "4a", 0.2127, 0.434, 0.668], ["N", "4a", 0.2918, 0.4086, 0.837], ["N", "4a", 0.2856, 0.0778, 0.8261], ["H", "4a", 0.0664, 0.2671, 0.14], ["H", "4a", 0.0751, 0.3874, 0.628], ["H", "4a", 0.0739, 0.1505, 0.6486], ["H", "4a", 0.1716, 0.373, 0.8855], ["H", "4a", 0.1712, 0.4797, 0.1619], ["H", "4a", 0.1683, 0.2473, 0.3803], ["H", "4a", 0.3085, 0.1323, 0.6023], ["H", "4a", 0.3119, 0.1597, 0.2255], ["H", "4a", 0.3362, 0.007, 0.3398], ["H", "4a", 0.3474, 0.3331, 0.2513], ["H", "4a", 0.405, 0.3448, 0.8411], ["H", "4a", 0.4192, 0.1293, 0.8564]], "relaxed_in": "r²SCAN", "starting_structure": "a calculated one from the Materials Cloud three-dimensional crystals database, as copied in the data set Massive Atomic Diversity"}, "ground_state": {"method": "r²SCAN", "program": "dft", "energy_above_hull_meV_per_atom": 227, "band_gap_eV": 5.69, "magnetic_order": "none"}, "notes_on_the_results": {"notes": ["Spin–orbit coupling doesn't change the gap in r²SCAN on this structure, and so is taken not to change HSE06's."], "on_the_method": {"known_error": "In our tests on 19 crystals other than halides to which it gave over 6 eV, HSE06 missed the measured gap, mostly an edge of absorption, by 0.65 eV on average, and was usually too narrow."}}, "run_times": {"this_property": ["HSE06 single point with band energies (36 atoms, 18 k-points, bands at 4 k-points): 32 s on 16 vCPUs (AMD EPYC).", "r²SCAN+SOC single point with band energies (36 atoms, 30 k-points, with a search for the band edges over many further k-points): 55 s on 16 vCPUs (AMD EPYC).", "Together these used 23 vCPU-minutes.", "Of these, the runs added for a study of the band edges with spin–orbit coupling (methods run: r²SCAN+SOC) used 15 vCPU-minutes.", "A calculation may also rest on runs that weren't added for it."]}}